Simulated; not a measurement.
{"formula": "Mg2AgAu4Sn", "space_group": "R-3m", "property": "electric field gradients and quadrupole couplings", "method": {"name": "r²SCAN", "program": "dft", "known_error": "These runs use's own PAW data, which differ from the ground state's."}, "notes": ["The gradients are for atoms at rest. Vzz is the tensor's principal value of largest size. A coupling is the size of eQVzz/h, for the isotope's tabulated quadrupole moment Q (Stone, IAEA, INDC(NDS)-0833, 2021). A site's number counts its element's sites in the structure's order.", "Spin–orbit coupling is left out, which can move the gradients at and beside Au and Sn. In our tests it moved some heavy elements' by next to nothing, and Bi's in Bi₂Se₃ by over half."], "caution": "Some of these results are doubtful; see the notes after them.", "values": {"sites": {"Mg": {"Vzz_1e21_V_per_m2": 0.36, "asymmetry": 0.0, "isotope": "25Mg", "quadrupole_coupling_size_MHz": 1.73, "highest_NQR_line_MHz": 0.518}, "Ag": {"Vzz_1e21_V_per_m2": -1.03, "asymmetry": 0.0}, "Au1": {"Vzz_1e21_V_per_m2": -3.42, "asymmetry": 0.0, "Vzz_axis": "along c (along its bonds to Ag and Mg)", "isotope": "197Au", "quadrupole_coupling_size_MHz": 45.3, "highest_NQR_line_MHz": 22.6}, "Au2": {"Vzz_1e21_V_per_m2": 2.48, "asymmetry": 0.0, "Vzz_axis": "along c (along its bonds to Mg and Sn)", "isotope": "197Au", "quadrupole_coupling_size_MHz": 32.8, "highest_NQR_line_MHz": 16.4}, "Sn": {"Vzz_1e21_V_per_m2": 1.25, "asymmetry": 0.0}}}, "structure": {"cell": {"a": 4.667, "c": 23.301}, "sites": [["Mg", "6c", 0, 0, 0.2549], ["Ag", "3a", 0, 0, 0], ["Au", "6c", 0, 0, 0.1224], ["Au", "6c", 0, 0, 0.3747], ["Sn", "3b", 0, 0, 0.5]], "relaxed_in": "r²SCAN", "starting_structure": "a calculated one from the Alexandria database"}, "ground_state": {"method": "r²SCAN", "program": "dft", "energy_above_hull_meV_per_atom": 59, "magnetic_order": "none"}, "notes_on_the_results": {"notes": ["By Löwdin's projections in the DFT code, Au1's d orbitals hold 9.76 electrons, and dxy + dx²−y² − (dxz + dyz)/2 − dz² is −0.03, with z along the axis of Vzz; Au2's d orbitals hold 9.81 electrons, and dxy + dx²−y² − (dxz + dyz)/2 − dz² is +0.02, with z along the axis of Vzz. These counts move charge from anions to cations, so they compare only between sites with like neighbours, and to about 0.03 electron. A positive imbalance makes Vzz more positive, but uneven p orbitals, which aren't counted, often outweigh it.", "The gradient at Au1 and Au2 is less sure than the known error says. Those of linear gold(I) were 11 to 38% too small, and those of square-planar gold(III) up to 1.9 mm/s off, most of all where the measured one is near zero.", "At Mg, Ag and Sn, a coarser mesh of k-points may change the gradient by up to a quarter, or by 0.04 × 10²¹ V/m² where it is small."]}, "run_times": {"this_property": ["r²SCAN single point with electric field gradients (8 atoms, 2,916 k-points): 86 s on 4 vCPUs (Intel Xeon).", "r²SCAN single point with electric field gradients on a coarser k-mesh as a check (8 atoms, 1,372 k-points): 67 s on 4 vCPUs (Intel Xeon).", "r²SCAN single point (8 atoms, 784 k-points): 35 s on 4 vCPUs (AMD EPYC).", "Together these used 13 vCPU-minutes."]}}